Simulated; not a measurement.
{"formula": "BaZnSiS4", "space_group": "Fdd2", "property": "relaxed structure and formation energy", "method": {"name": "r²SCAN+rVV10", "program": "dft"}, "notes": ["A learned potential took the relaxation's first steps, and DFT finished it. No distortion of lower symmetry was looked for, except any that an order of spins or orbitals brings, so the crystal may be unstable against one.", "The hull is built from a list of measured and predicted phases of these elements, in the same method. Most of those were relaxed by a learned potential and then loosely by DFT, which in a few left the potential's cell as it was.", "A label such as Ba1 counts that element's sites, in the structure's order.", "The formation energy is relative to bcc Ba, hcp Zn, diamond Si and orthorhombic S₈.", "Our list of phases has no other structure of this formula, so none was compared.", "The gap in r²SCAN+rVV10 is typically 20 to 30% too narrow, by our tests."], "values": {"formation_energy_eV_per_atom": -1.406, "energy_above_hull_meV_per_atom": 3, "cohesive_energy_eV_per_atom": 4.41, "band_gap_eV": 3.36, "gap_is_direct": false, "least_direct_gap_eV": 3.48, "density_g_per_cm3": 3.47, "volume_Å3_per_atom": 24.53, "magnetic_order": "none", "dimensions_of_bonding": 3, "is_polar": true, "nearest_neighbours_Å": {"Si–S": 2.11, "Zn–S": 2.28, "Ba–S": 3.18}, "neighbours": {"Ba1, Ba2 and Ba3": "8 S at 3.18 to 3.26 Å", "Zn1 and Zn2": "4 S at 2.28 to 2.39 Å [ZnS₄, with angles of 89 to 127°]", "Si1 and Si2": "4 S at 2.11 to 2.14 Å [SiS₄ tetrahedron, angles 103 to 117°]", "S1, S2, S3, S4, S5, S6, S7 and S8": "1 Si at 2.11 to 2.14 Å, 1 Zn at 2.28 to 2.39 Å (Si–S–Zn 83 to 120°) and 2 Ba at 3.18 to 3.26 Å"}, "shortest_distances_of_other_pairs_Å": {"Zn–Si": 3.02, "Ba–Si": 3.97, "Ba–Zn": 3.99}, "lowest_mixture_of_other_formulas": [{"formula": "BaSi2S5", "space_group": "Fd-3m", "share_of_atoms": 0.381, "formation_energy_eV_per_atom": -1.289, "structure_is_by_analogy": true}, {"formula": "Ba2SiS4", "space_group": "P2_1/m", "share_of_atoms": 0.333, "formation_energy_eV_per_atom": -1.919, "structure_is_by_analogy": true}, {"formula": "ZnS", "space_group": "F-43m", "share_of_atoms": 0.286, "formation_energy_eV_per_atom": -0.973, "structure_is_from": "the Materials Project"}], "energy_above_that_mixture_meV_per_atom": 3}, "structure": {"cell": {"a": 20.866, "b": 21.753, "c": 12.105}, "sites": [["Ba", "8a", 0, 0, 0], ["Ba", "8a", 0, 0, 0.4939], ["Ba", "16b", 0.0021, 0.2493, 0.997], ["Zn", "16b", 0.0757, 0.3746, 0.2889], ["Zn", "16b", 0.111, 0.3757, 0.7547], ["Si", "16b", 0.0686, 0.125, 0.2087], ["Si", "16b", 0.1101, 0.1252, 0.7495], ["S", "16b", 0.0254, 0.375, 0.6371], ["S", "16b", 0.0308, 0.1244, 0.8588], ["S", "16b", 0.0517, 0.126, 0.3809], ["S", "16b", 0.0569, 0.3752, 0.1037], ["S", "16b", 0.1172, 0.2023, 0.6407], ["S", "16b", 0.1176, 0.0488, 0.6393], ["S", "16b", 0.1188, 0.0478, 0.1425], ["S", "16b", 0.1192, 0.2015, 0.141]], "relaxed_in": "r²SCAN+rVV10", "before_relaxation": {"source": "a guess, made by putting other elements into another crystal's structure, and relaxing or resizing it with learned potentials", "space_group": "Fdd2", "cell": {"a": 21.003, "b": 22.036, "c": 12.178}, "sites": [["Ba", "8a", 0, 0, 0], ["Ba", "8a", 0, 0, 0.4903], ["Ba", "16b", 0.0033, 0.2491, 0.9947], ["Zn", "16b", 0.0759, 0.3741, 0.2826], ["Zn", "16b", 0.1089, 0.3764, 0.7505], ["Si", "16b", 0.0702, 0.1253, 0.2057], ["Si", "16b", 0.1092, 0.1252, 0.7441], ["S", "16b", 0.0232, 0.3746, 0.6341], ["S", "16b", 0.0301, 0.1242, 0.8522], ["S", "16b", 0.0541, 0.1266, 0.3773], ["S", "16b", 0.0582, 0.3752, 0.0976], ["S", "16b", 0.1169, 0.2014, 0.6358], ["S", "16b", 0.1177, 0.0502, 0.6335], ["S", "16b", 0.1201, 0.0491, 0.1394], ["S", "16b", 0.1209, 0.2003, 0.1368]]}}, "notes_on_the_results": {"notes": ["Through its 8 S, each Ba shares edges with 2 Ba, 2 Zn and 2 Si, and corners with 4 Ba, 4 Zn and 4 Si. Through its 4 S, each Zn shares edges with 2 Ba and 1 Si, and corners with 4 Ba and 2 Si. Through its 4 S, each Si shares edges with 2 Ba and 1 Zn, and corners with 4 Ba and 2 Zn.", "The relaxed crystal is itself among the listed phases, one built by analogy with a form of BaZnSnS₄.", "No moments survive from a start with parallel spins.", "The band gap is indirect, from the zone-boundary point k = (0.5, 0.5, 0.5) to Γ. The least direct gap lies at Γ. Here k is in the reciprocal axes of the conventional cell."], "on_the_method": {"known_error": "On compounds with a large volume per atom in our tests, it missed measured formation enthalpies by 0.06 eV per atom and volumes by 1.7% on average. Its competing phases and elements may have used any of our builds. Put on one zero, their energies agreed within 0.13 meV per atom in nine of ten, but about one magnetic run in fifty ended in another state."}}, "run_times": {"relaxation_and_ground_state": ["The learned potential PET-MAD, first guess at the structure, which DFT may not use (56 atoms): 14 s on 4 vCPUs (AMD EPYC).", "r²SCAN+rVV10 single point, 2 runs (56 atoms): 26 s (2×2×2 k-mesh, spin-polarised) and 27 s (3×3×3 k-mesh) on 16 vCPUs (AMD EPYC).", "r²SCAN+rVV10 relaxation (56 atoms, 2×2×2 k-mesh, 5 steps): 21 s on 16 vCPUs (AMD EPYC).", "r²SCAN+rVV10 single point with band energies, 2 runs (56 atoms, 2×2×2 k-mesh): 50 s (bands at 26 k-points) and 64 s (bands at 36 k-points) on 16 vCPUs (AMD EPYC).", "Together these used 51 vCPU-minutes."]}}